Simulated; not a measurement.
{"formula": "VCo9Al2", "space_group": "P4/mmm", "property": "relaxed structure and formation energy", "method": {"name": "r²SCAN", "program": "dft", "known_error": "On magnetic metals in our tests, it missed measured formation enthalpies by 0.08 eV per atom and volumes by 2% on average. Its competing phases and elements may have used any of our builds. Put on one zero, their energies agreed within 0.13 meV per atom in nine of ten, but about one magnetic run in fifty ended in another state."}, "notes": ["A learned potential took the relaxation's first steps, and DFT finished it. No distortion of lower symmetry was looked for, except any that an order of spins or orbitals brings, so the crystal may be unstable against one.", "The hull is built from a list of measured and predicted phases of these elements, in the same method. Most of those were relaxed by a learned potential and then loosely by DFT, which in a few left the potential's cell as it was.", "In our tests the cohesive energies of 22 transition metals missed by 0.4 eV per atom on average, and a compound carries its elements' errors in proportion.", "The states at the Fermi level are averaged over about 0.1 eV.", "A label such as Co1 counts that element's sites, in the structure's order.", "The formation energy is relative to bcc V, ferromagnetic fcc Co (lower in r²SCAN than its usual form) and fcc Al.", "Our list of phases has no other structure of this formula, so none was compared.", "r²SCAN puts the magnetic metals Cr, Fe and Co too low in energy beside many of their compounds, so one that has been made can seem unstable, most of all where that element is among its competing phases. In our tests, the formation energies of CoSb, Co₂P, Zr₂Co, HfCo₂, FeGe, FeSi and Cr₃Si lay about 0.1 to 0.2 eV per atom above measured ones, but those of Pt's alloys with Cr or Fe (CrPt₃, FePt, FePt₃ and Fe₃Pt) lay about as far below.", "r²SCAN can give a metal moments that are too large, or that the real one lacks, and can choose the wrong order."], "structure": {"cell": {"a": 3.567, "c": 10.697}, "sites": [["V", "1a", 0, 0, 0], ["Co", "1c", 0.5, 0.5, 0], ["Co", "2e", 0, 0.5, 0.5], ["Co", "2h", 0.5, 0.5, 0.3307], ["Co", "4i", 0, 0.5, 0.1631], ["Al", "2g", 0, 0, 0.332]], "relaxed_in": "r²SCAN", "before_relaxation": {"source": "a guess, made by putting other elements into another crystal's structure, and relaxing or resizing it with learned potentials", "space_group": "P4/mmm", "cell": {"a": 3.566, "c": 10.67}, "sites": [["V", "1a", 0, 0, 0], ["Co", "1c", 0.5, 0.5, 0], ["Co", "2e", 0, 0.5, 0.5], ["Co", "2h", 0.5, 0.5, 0.3299], ["Co", "4i", 0, 0.5, 0.1641], ["Al", "2g", 0, 0, 0.3328]]}}, "values": {"formation_energy_eV_per_atom": -0.116, "energy_above_hull_meV_per_atom": 120, "cohesive_energy_eV_per_atom": 4.65, "band_gap_eV": 0.0, "states_at_fermi_level_per_eV_per_atom": 0.71, "unenhanced_sommerfeld_coefficient_mJ_per_K2_per_mol_of_atoms": 1.67, "density_g_per_cm3": 7.75, "volume_Å3_per_atom": 11.34, "magnetic_order": "ferrimagnetic", "kind_of_order_is_decided_in_this_method": true, "net_moment_μB_per_formula_unit": 11.21, "dimensions_of_bonding": 3, "is_polar": false, "nearest_neighbours_Å": {"Co–Co": 2.5, "V–Co": 2.5, "Co–Al": 2.52}, "neighbours": {"V": "12 Co (8 at 2.50 and 4 at 2.52 Å) [cuboctahedron]", "Co1": "8 Co at 2.50 Å and 4 V at 2.52 Å [cuboctahedron]", "Co2": "8 Co (4 at 2.52 and 4 at 2.54 Å) and 4 Al at 2.53 Å [cuboctahedron]", "Co3": "4 Al at 2.52 Å and 8 Co (4 at 2.53 and 4 at 2.54 Å) [cuboctahedron]", "Co4": "2 V at 2.50 Å, 8 Co (2 at 2.50, 4 at 2.52 and 2 at 2.53 Å) and 2 Al at 2.54 Å [cuboctahedron]", "Al": "12 Co (4 at 2.52, 4 at 2.53 and 4 at 2.54 Å) [cuboctahedron]"}, "shortest_distances_of_other_pairs_Å": {"V–Al": 3.55, "V–V": 3.57, "Al–Al": 3.57}, "lowest_mixture_of_other_formulas": [{"formula": "Co", "share_of_atoms": 0.5}, {"formula": "Co2VAl", "space_group": "Fm-3m", "share_of_atoms": 0.333, "formation_energy_eV_per_atom": -0.439, "structure_is_from": "the Materials Project"}, {"formula": "CoAl", "space_group": "Pm-3m", "share_of_atoms": 0.167, "formation_energy_eV_per_atom": -0.537, "structure_is_from": "the Materials Project"}], "energy_above_that_mixture_meV_per_atom": 120}, "notes_on_the_results": {"notes": ["The relaxed crystal is itself among the listed phases, one built by analogy with a form of VNi₉Al₂."]}, "run_times": {"relaxation_and_ground_state": ["The learned potential PET-OMat, first guess at the structure, which DFT may not use (12 atoms): 11 s on 4 vCPUs (AMD EPYC).", "r²SCAN single point, 2 runs (12 atoms, spin-polarised): 29 s (100 k-points) and 54 s (256 k-points, light settings) on 4 vCPUs (AMD EPYC).", "r²SCAN relaxation, 3 runs (12 atoms, 288 k-points, spin-polarised): from 12 s (5 steps) to 20 s (8 steps) on 16 vCPUs (AMD EPYC), summing to 45 s.", "r²SCAN single point, 82 runs (12 atoms, 256 k-points, light settings): from 11 s to 4.9 min (spin-polarised) on 4 vCPUs, summing to 96 min.", "r²SCAN single point, 3 runs (spin-polarised): from 14 s (12 atoms, 726 k-points) to 18 s (24 atoms, 128 k-points, light settings) on 16 vCPUs, summing to 48 s.", "r²SCAN single point with band energies (12 atoms, 726 k-points, bands at 170 k-points, spin-polarised): 22 s on 16 vCPUs (AMD EPYC).", "Together these used 7.0 vCPU-hours."]}}